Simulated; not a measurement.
{"formula": "ZnIn2Te3Se", "space_group": "P1", "property": "large polarons", "method": {"name": "r²SCAN+rVV10, by Fröhlich's model and Feynman's solution of it, from the band masses, the Born charges and the vibrations at Γ, with the response to a field in r²SCAN", "program": "dft", "known_error": "In our tests on six simple semiconductors and halides, the electrons' coupling lay within 20% of the value that follows from measurements in five (listed by Devreese, arXiv:cond-mat/0004497) and was half of it in CuCl (whose measured phonon we took from memory), and holes, edges of d or f bands and compounds of Pb, Bi or Po weren't tested."}, "notes": ["Spin–orbit coupling is left out. Where an edge is made of the levels of In or Te or Se, other than s levels, it can change that carrier's mass severalfold, and the other values change with the mass.", "Masses are in electron masses, at the polar phonons' energy from each band edge, and α is the Fröhlich coupling. The model leaves out short-range forces, which can trap a carrier whatever its α.", "Here k is in the reciprocal vectors of the cell that is given.", "The remaining notes are on the crystal's structure and ground state.", "The gap in r²SCAN+rVV10 is typically 20 to 30% too narrow, by our tests.", "With spin–orbit coupling a gap in r²SCAN+rVV10 is usually too narrow, so it needn't be nearer the real one than the gap without."], "caution": "Some of these results are doubtful; see the notes after them.", "values": {"electron_frohlich_coupling": 0.304, "electron_polaron_binding_meV": 6.6, "electron_polaron_mass_m_e": 0.14, "hole_frohlich_coupling": 0.569, "hole_polaron_binding_meV": 12, "hole_polaron_mass_m_e": 0.43, "mean_longitudinal_polar_phonon_meV": 22}, "structure": {"cell": {"a": 6.047, "b": 6.06, "c": 7.409, "alpha": 65.96, "beta": 65.98, "gamma": 89.43}, "sites": [["Zn", "1a", 0, 0, 0], ["In", "1a", 0.2355, 0.7572, 0.4841], ["In", "1a", 0.4818, 0.5195, 0.9975], ["Te", "1a", 0.393, 0.3567, 0.7263], ["Te", "1a", 0.6425, 0.1416, 0.2621], ["Te", "1a", 0.8585, 0.9348, 0.7283], ["Se", "1a", 0.0877, 0.6283, 0.247]], "relaxed_in": "r²SCAN+rVV10", "starting_structure": "a calculated one from the Open Quantum Materials Database"}, "ground_state": {"method": "r²SCAN+rVV10", "program": "dft", "energy_above_hull_meV_per_atom": 9, "magnetic_order": "none"}, "notes_on_the_results": {"notes": ["ε∞ is 8.35 and ε₀ is 11.4, and 1/ε∞ − 1/ε₀, as a mean over directions, is 0.0324. The longitudinal polar modes that screen most lie between 11 and 26 meV.", "Electrons, at Γ: the conductivity mass is 0.14, and α uses ⟨√m⟩² = 0.13. Summed over the polar modes, α is 0.30, and with a mean phonon of 22 meV the length √(ħ/2mω) is 36.2 Å. The polaron is bound by 6.6 meV, and its mass is 0.14. Another valley at the zone-boundary point k = (0.5, −0.5, 0), 0.06 eV further from the gap, is left out.", "Holes, at Γ: the conductivity mass is 0.37, and α uses ⟨√m⟩² = 0.46, over 2 bands. Summed over the polar modes, α is 0.57, and with a mean phonon of 22 meV the length √(ħ/2mω) is 19.6 Å. The polaron is bound by 12.3 meV, and its mass is 0.43. With the band's anisotropy, the coupling adds to the polaron's mass, to first order, as α = 0.84 would in a round band. By direction and band, the masses run from about 0.097 to 3.7 or more, so one mass stands for them only roughly.", "Each band within 0.12 eV of an edge is calculated out to 0.4 Å⁻¹ from it, and interpolated smoothly between the calculated directions. The conductivity mass is from the carriers' mean squared speed in those bands, by Boltzmann's weights. Their kT is set to two fifths of the phonons' energy, so that a parabolic band's current would be carried at that energy.", "For the coupling and the range of masses, a band is taken as a parabola in each direction, which understates α and the polaron's mass where it flattens further out. Where it doesn't reach the phonons' energy, the parabola is fitted where it comes nearest to that, and is rough. In the coupling, a split-off band counts by its Boltzmann factor at 300 K, or is left out if it's over 0.04 eV away and flat in some direction. A polaron's mass is the conductivity mass times the factor that Feynman's whole solution gives for the ellipsoid that best fits its band.", "With so narrow a calculated gap, ε∞ and a light band's mass can be far off, and the polarons' values with them."]}, "run_times": {"this_property": ["r²SCAN+rVV10 finite-difference Γ-point phonons with their ground state (7 atoms, 120 k-points): 3.6 min on 16 vCPUs (Intel Xeon).", "r²SCAN DFPT permittivity and Born charges with their ground state (7 atoms, 120 k-points, 448-point k-mesh for the density and further k-points of its own for the field's response): 2.9 min on 16 vCPUs (AMD EPYC).", "r²SCAN+rVV10 single point with band energies (7 atoms, 48 k-points, bands at 189 k-points): 12 s on 16 vCPUs (AMD EPYC).", "r²SCAN+rVV10 single point with band energies, 3 runs (7 atoms, 48 k-points): from 14 s (bands at 23 k-points) to 17 s (bands at 22 k-points) on 4 vCPUs (AMD EPYC), summing to 48 s.", "Together these used 1.8 vCPU-hours."]}}